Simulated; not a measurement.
{"material": "amorphous SiO₂/largely crystalline HfO₂ with an oxide layer of 75% Ta and 25% Sn", "family": "dipole layers between amorphous silica and largely crystalline hafnia", "design": {"dopant": "Ta", "codopant": "Sn", "share": 25}, "added_cations_1e14_per_cm2": {"Sn": 1.81, "Ta": 5.44}, "method": "Learned potentials made this structure. NEP89 quenched the two films, and PET-MAD relaxed them, and then, with every mass set to 25 u, melted the middle of the stack at 5000 K, held it at 3200 K for 4.5 ps, cooled it to 1400 K in 9 ps and then to 100 K, and relaxed it. r²SCAN at 500 eV (PAW, Γ point, dipole correction) then relaxed it for up to 12 steps, towards 0.12 eV/Å. Atoms tagged 0 stayed where the potentials put them, and those tagged 2 moved as one body. The undoped stacks' and crystalline oxides' values were calculated beforehand in the DFT code, with the same PAW files. A threshold shift is the vacuum step of a blank, which is the same stack with a layer of HfO₂, less this stack's.", "check_against_measurements": "This method missed its check: for six elements, differences between mean shifts were 0.32 V off, where 0.25 was allowed and predicting no change gives 0.44. That supports a large change's direction, and not its size. The other quantities are unchecked. No measured shift was compared for Sn.", "limits": "There is no silicon channel, gate metal or fixed charge, and the layer was put at the interface by hand. The potentials have no explicit long-range electrostatics. PET-MAD's energies favour large dipoles more than r²SCAN's do, so it probably exaggerates differences between layers. The slab's free faces can set its gap. The melt's height is fixed by an assumed volume for each oxide, which the added thickness mostly repeats.", "note": "This is one small glass. Its step scatters from glass to glass by 0.6 to 1.2 V, depending on the layer, so only the mean of many is a prediction. A state's shares are as the DFT code divides it among the atoms, and another division would give other shares.", "zero_of_the_shifts": "The blank only adds HfO₂ to HfO₂, which should shift nothing, yet its vacuum step lies 0.26 ± 0.05 V from that of the stack with no layer, for an unknown cause. So the zero of these shifts is unsure by about that much, and those from the blank were mostly more negative than the measured ones. This layer's mean shift is negative from the blank and positive from the stack with no layer, so the calculation doesn't show which way it moves a threshold.", "threshold_shift_of_all_cells_V": {"mean": -0.155, "standard_error": 0.073, "cells": 118, "mean_from_the_stack_with_no_layer": 0.145}, "r2SCAN": {"vacuum_step_hafnia_less_silica_eV": -2.163, "slab_gap_eV": 3.224, "highest_filled_state_shares": {"O": 0.96, "Si": 0.03, "Hf": 0.0, "Ta": 0.0, "Sn": 0.01}, "lowest_empty_state_shares": {"O": 0.37, "Si": 0.01, "Hf": 0.07, "Ta": 0.48, "Sn": 0.07}, "threshold_shift_V": 0.486, "largest_force_left_eV_per_angstrom": 1.408, "dopants": {"Sn": {"effective_coordination_number": 4.58, "oxygen_bond_angstrom": 1.988, "share_of_its_oxygens_on_Si": 0.5, "share_of_its_oxygens_on_Hf": 0.3}, "Ta": {"effective_coordination_number": 4.77, "oxygen_bond_angstrom": 1.932, "share_of_its_oxygens_on_Si": 0.08, "share_of_its_oxygens_on_Hf": 0.76}}, "Si_O_Si_bridges": 42, "oxygens_on_one_Si": 12, "O_O_bonds": 0}, "structure_from_the_learned_potentials": {"cell_angstrom": [10.5, 10.5, 30.0], "elements": "O O O O Si O O Si Si Si O O Si O O O O Si Si O O O O O Si Si O Si O O O O O Si Si Si O Si Si Si Si O O O O O O Si O O O O O O O O O O Si Si Si O O Si O O Si O O O Si O O O Hf O O Hf O O O Hf O O Hf O Hf Hf O O O O Hf Hf Hf O O O Hf Hf O O O O O O O Hf Hf Hf Hf O O Hf Hf O O O O Hf O O Hf Hf O Hf O Hf O O O Hf O O O O O O Hf O O O O O O O O Ta Sn O O O Ta Sn O O Ta Ta Ta O O O O Ta O O O O O O O", "tags": "010010111110011101101110100110101000000001110010011010100001000001101110212112121222212221121112211222222211111112221111121121121212121222221211111111111111111111111111111", "positions_angstrom": [[6.782, 2.084, 7.701], [7.7, 8.518, 10.762], [2.41, 1.189, 8.498], [6.141, 0.869, 5.461], [1.426, 7.256, 12.229], [6.708, 7.78, 6.73], [5.076, 10.402, 17.423], [0.073, 0.815, 11.599], [0.191, 5.701, 9.997], [6.948, 8.905, 12.15], [2.4, 3.354, 12.442], [4.824, 8.987, 5.582], [7.979, 6.825, 7.148], [4.753, 2.069, 12.194], [4.401, 6.171, 10.157], [1.206, 6.905, 10.648], [10.348, 5.186, 8.383], [2.554, 0.334, 9.894], [8.108, 7.145, 9.985], [9.706, 1.882, 8.104], [1.531, 1.004, 10.941], [2.211, 2.77, 17.694], [9.362, 6.374, 10.61], [5.014, 4.557, 7.898], [5.275, 0.855, 11.267], [10.426, 5.354, 6.768], [1.465, 5.712, 6.316], [1.175, 4.426, 12.514], [2.154, 9.325, 9.502], [2.702, 5.34, 8.594], [0.535, 4.442, 10.996], [10.083, 3.88, 6.211], [10.414, 1.759, 12.897], [9.359, 0.531, 8.938], [7.016, 2.098, 6.088], [4.957, 0.007, 6.19], [5.346, 5.989, 5.64], [6.513, 0.741, 8.558], [1.21, 9.049, 8.222], [5.143, 7.518, 6.249], [9.977, 2.309, 6.557], [6.944, 6.064, 10.135], [10.363, 9.763, 12.032], [1.918, 5.852, 12.887], [9.336, 6.486, 6.272], [7.905, 10.429, 8.577], [3.976, 0.158, 10.62], [2.366, 6.455, 7.467], [0.948, 1.643, 6.222], [6.251, 10.368, 12.104], [6.147, 1.323, 10.003], [7.331, 5.355, 7.337], [0.089, 7.601, 13.243], [8.602, 1.874, 5.748], [3.968, 3.607, 10.219], [1.222, 7.476, 8.012], [6.362, 3.542, 5.688], [3.753, 7.246, 7.113], [2.174, 0.802, 6.902], [3.924, 3.44, 11.861], [5.979, 4.816, 6.618], [10.334, 9.829, 8.497], [5.356, 10.391, 7.787], [4.13, 4.898, 9.215], [1.809, 9.721, 6.874], [2.582, 8.341, 12.548], [2.42, 3.706, 16.404], [3.577, 0.885, 6.082], [9.434, 1.023, 10.47], [1.819, 5.308, 16.298], [9.766, 9.059, 13.362], [8.545, 7.534, 8.468], [7.568, 5.513, 22.712], [2.744, 7.305, 18.147], [2.316, 6.632, 23.009], [4.368, 9.016, 19.82], [7.246, 4.248, 15.709], [9.318, 1.381, 23.01], [7.246, 9.604, 19.397], [7.566, 8.04, 22.52], [9.657, 4.794, 16.862], [4.066, 4.049, 24.109], [4.058, 2.792, 22.526], [5.816, 8.005, 24.472], [2.316, 1.384, 23.01], [4.705, 4.652, 12.589], [5.818, 6.631, 23.004], [4.066, 9.298, 24.107], [2.319, 5.198, 24.539], [9.142, 4.08, 20.655], [9.184, 1.538, 20.881], [0.563, 8.039, 22.523], [7.673, 7.896, 20.391], [9.144, 0.22, 19.247], [0.548, 1.319, 14.711], [5.82, 5.197, 24.532], [0.564, 2.79, 22.528], [3.952, 4.34, 16.467], [6.149, 10.413, 15.864], [5.817, 1.381, 23.009], [9.317, 2.754, 24.48], [2.314, 8.006, 24.478], [5.816, 10.445, 24.535], [2.318, 10.447, 24.536], [4.066, 0.266, 22.716], [7.566, 2.789, 22.524], [9.414, 9.237, 20.567], [0.028, 5.65, 15.338], [9.508, 5.326, 18.985], [0.373, 2.91, 20.448], [2.215, 1.034, 18.578], [4.933, 6.357, 18.123], [2.13, 0.309, 14.209], [0.566, 9.294, 24.107], [7.567, 9.294, 24.105], [9.317, 10.444, 24.537], [7.778, 1.607, 18.554], [9.334, 6.7, 20.783], [2.263, 6.979, 20.886], [7.537, 2.907, 20.298], [5.945, 1.4, 20.873], [7.567, 0.264, 22.718], [0.578, 8.015, 20.409], [4.065, 7.03, 19.918], [9.316, 8.002, 24.475], [5.444, 0.042, 19.357], [0.133, 7.237, 18.567], [7.568, 4.047, 24.105], [1.969, 10.29, 16.982], [9.316, 5.196, 24.534], [8.066, 7.076, 18.428], [0.567, 4.046, 24.112], [0.279, 1.461, 18.974], [5.816, 2.757, 24.477], [8.521, 6.725, 15.408], [0.567, 0.263, 22.717], [0.569, 5.511, 22.718], [2.315, 2.756, 24.482], [9.319, 6.63, 23.005], [4.058, 8.041, 22.522], [4.14, 1.711, 19.098], [4.066, 5.515, 22.717], [7.124, 5.596, 13.136], [0.187, 7.642, 16.131], [9.793, 9.552, 17.653], [4.926, 9.779, 14.523], [10.044, 9.964, 14.664], [1.445, 8.512, 17.418], [5.684, 6.066, 11.635], [1.482, 9.425, 19.27], [3.458, 4.692, 19.997], [5.856, 3.932, 20.498], [8.871, 8.027, 16.991], [3.115, 9.177, 14.238], [5.94, 6.906, 20.799], [5.219, 6.586, 15.391], [6.906, 5.842, 14.891], [8.135, 2.888, 16.856], [3.81, 6.255, 16.682], [2.264, 1.969, 20.748], [7.922, 4.029, 18.5], [6.916, 1.725, 16.013], [5.775, 7.844, 12.488], [4.168, 3.125, 20.478], [1.794, 2.874, 15.209], [9.637, 2.095, 16.181], [0.708, 4.444, 19.305], [2.802, 7.932, 15.821], [0.077, 4.451, 13.75], [7.45, 8.979, 16.332], [8.129, 8.881, 13.288]]}, "structure_after_r2SCAN": {"cell_angstrom": [10.5, 10.5, 30.0], "elements": "O O O O Si O O Si Si Si O O Si O O O O Si Si O O O O O Si Si O Si O O O O O Si Si Si O Si Si Si Si O O O O O O Si O O O O O O O O O O Si Si Si O O Si O O Si O O O Si O O O Hf O O Hf O O O Hf O O Hf O Hf Hf O O O O Hf Hf Hf O O O Hf Hf O O O O O O O Hf Hf Hf Hf O O Hf Hf O O O O Hf O O Hf Hf O Hf O Hf O O O Hf O O O O O O Hf O O O O O O O O Ta Sn O O O Ta Sn O O Ta Ta Ta O O O O Ta O O O O O O O", "tags": "010010111110011101101110100110101000000001110010011010100001000001101110212112121222212221121112211222222211111112221111121121121212121222221211111111111111111111111111111", "positions_angstrom": [[6.782, 2.084, 7.701], [7.747, 8.434, 10.806], [2.41, 1.189, 8.498], [6.141, 0.869, 5.461], [1.465, 6.917, 12.354], [6.708, 7.78, 6.73], [5.989, 9.277, 17.173], [0.056, 0.597, 11.518], [0.262, 5.607, 9.982], [6.935, 8.765, 12.158], [2.391, 3.141, 12.25], [4.824, 8.987, 5.582], [7.979, 6.825, 7.148], [4.811, 2.017, 12.174], [4.541, 6.115, 10.158], [1.456, 6.547, 10.754], [10.348, 5.186, 8.383], [2.575, 0.282, 9.854], [8.195, 7.099, 9.982], [9.706, 1.882, 8.104], [1.5, 0.865, 10.884], [3.01, 1.676, 17.145], [9.549, 6.491, 10.565], [5.014, 4.557, 7.898], [5.285, 0.772, 11.264], [10.426, 5.354, 6.768], [1.465, 5.712, 6.316], [1.048, 4.053, 12.376], [2.199, 9.269, 9.47], [2.702, 5.34, 8.594], [0.413, 4.239, 10.894], [10.083, 3.88, 6.211], [10.531, 1.362, 12.919], [9.359, 0.531, 8.938], [7.016, 2.098, 6.088], [4.957, 0.007, 6.19], [5.346, 5.989, 5.64], [6.513, 0.741, 8.558], [1.21, 9.049, 8.222], [5.143, 7.518, 6.249], [9.977, 2.309, 6.557], [7.124, 5.929, 10.136], [10.289, 9.538, 11.837], [1.648, 5.451, 13.126], [9.336, 6.486, 6.272], [7.905, 10.429, 8.577], [3.976, 0.13, 10.601], [2.366, 6.455, 7.467], [0.948, 1.643, 6.222], [6.172, 10.188, 12.075], [6.177, 1.266, 10.029], [7.331, 5.355, 7.337], [0.011, 7.379, 13.041], [8.602, 1.874, 5.748], [3.994, 3.562, 10.164], [1.222, 7.476, 8.012], [6.362, 3.542, 5.688], [3.753, 7.246, 7.113], [2.174, 0.802, 6.902], [3.935, 3.344, 11.79], [5.979, 4.816, 6.618], [10.334, 9.829, 8.497], [5.356, 10.391, 7.787], [4.13, 4.898, 9.215], [1.809, 9.721, 6.874], [2.672, 7.865, 12.83], [3.069, 2.969, 16.198], [3.577, 0.885, 6.082], [9.406, 1.002, 10.478], [2.597, 4.55, 16.448], [9.826, 8.841, 13.212], [8.545, 7.534, 8.468], [8.391, 4.442, 22.47], [3.653, 6.434, 17.985], [3.139, 5.562, 22.767], [5.254, 7.978, 19.613], [7.932, 3.265, 15.402], [10.141, 0.31, 22.768], [8.078, 8.623, 19.214], [8.389, 6.969, 22.278], [10.308, 4.032, 16.744], [4.889, 2.978, 23.867], [4.881, 1.721, 22.284], [6.64, 6.934, 24.23], [3.139, 0.313, 22.768], [4.613, 4.596, 12.555], [6.642, 5.56, 22.762], [4.889, 8.227, 23.865], [3.142, 4.128, 24.297], [9.975, 3.038, 20.43], [10.021, 0.498, 20.637], [1.386, 6.968, 22.281], [8.503, 6.907, 20.163], [9.928, -0.773, 18.982], [0.923, 0.839, 14.558], [6.643, 4.126, 24.291], [1.388, 1.719, 22.286], [4.622, 3.468, 15.963], [6.917, 9.468, 15.512], [6.641, 0.31, 22.767], [10.14, 1.683, 24.239], [3.137, 6.935, 24.236], [6.64, 9.374, 24.294], [3.141, 9.376, 24.295], [4.889, -0.804, 22.475], [8.389, 1.718, 22.283], [10.257, 8.242, 20.303], [0.815, 4.62, 15.186], [10.314, 4.334, 18.806], [1.192, 1.852, 20.188], [3.007, 0.003, 18.209], [5.669, 5.182, 17.973], [2.586, -0.085, 14.235], [1.39, 8.224, 23.866], [8.39, 8.223, 23.864], [10.141, 9.373, 24.295], [8.505, 0.638, 18.413], [10.168, 5.699, 20.567], [3.089, 5.943, 20.652], [8.31, 1.906, 20.115], [6.714, 0.376, 20.637], [8.391, -0.806, 22.477], [1.426, 7.052, 20.183], [4.906, 6.028, 19.725], [10.139, 6.932, 24.233], [6.273, -0.984, 19.078], [1.044, 6.188, 18.405], [8.392, 2.976, 23.863], [2.81, 9.2, 16.636], [10.139, 4.126, 24.293], [8.893, 6.118, 18.236], [1.391, 2.975, 23.87], [1.106, 0.444, 18.683], [6.639, 1.686, 24.235], [9.217, 5.832, 15.116], [1.391, -0.808, 22.476], [1.392, 4.44, 22.477], [3.139, 1.685, 24.24], [10.142, 5.559, 22.764], [4.881, 6.97, 22.281], [4.904, 0.648, 18.793], [4.889, 4.444, 22.476], [7.325, 5.007, 12.852], [0.926, 6.656, 15.887], [10.612, 8.499, 17.436], [5.308, 9.253, 14.482], [10.341, 9.601, 14.532], [2.221, 7.421, 17.212], [5.841, 5.825, 11.61], [2.314, 8.468, 19.004], [4.155, 3.52, 19.766], [6.614, 2.903, 20.321], [9.6, 7.024, 16.723], [3.462, 8.685, 14.44], [6.788, 5.867, 20.576], [6.109, 5.765, 15.335], [7.627, 4.925, 14.649], [8.687, 2.028, 16.719], [4.597, 5.352, 16.493], [3.072, 0.881, 20.493], [8.571, 3.129, 18.369], [7.534, 0.778, 15.933], [5.938, 7.561, 12.528], [4.956, 2.012, 20.244], [2.009, 2.688, 15.024], [10.286, 1.37, 16.183], [1.479, 3.332, 18.967], [3.527, 6.977, 15.626], [-0.029, 3.756, 13.576], [8.237, 8.055, 16.121], [8.125, 8.886, 13.355]]}, "run_times": ["melt and quench of 2 cells with the learned potential PET-MAD, 64 runs (171 atoms): 2,475 to 5,397 s each on 4 vCPUs (AMD EPYC, Intel Xeon).", "r²SCAN relaxation, 128 runs (171 atoms): 139 to 2,448 s each on 16 vCPUs (AMD EPYC, Intel Xeon).", "HSE06 single point, 4 runs (171 atoms): 484 to 1,053 s each on 16 vCPUs (AMD EPYC, Intel Xeon)."]}